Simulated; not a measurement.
{"formula": "TlPb2BrCl4", "space_group": "C2/m", "property": "refractive index and optical absorption", "method": {"name": "r²SCAN with spin–orbit coupling, by independent particles, with the shift that would give HSE06's gap without the coupling, and without excitons, local fields or phonons", "program": "dft", "known_error": "In our tests it missed 15 measured gaps of compounds of Tl, Pb or Bi by 0.4 eV on average, mostly too low, and eight refractive indices were 4% too high."}, "notes": ["Each transition is smeared by 0.1 eV, which limits how well an onset is placed.", "In our tests on five halides of Tl or Pb, HSE06's gap with the coupling was 0.4 to 1.0 eV narrower than the measured one.", "The remaining notes are on the crystal's structure and ground state.", "Without spin–orbit coupling, the gap in r²SCAN+rVV10 of a halide of Tl or Pb is typically about 10% too narrow.", "With spin–orbit coupling a gap in r²SCAN+rVV10 is usually too narrow, so it needn't be nearer the real one than the gap without."], "caution": "The crystal's structure or ground state is in some doubt; see the notes after the results.", "structure": {"cell": {"a": 14.351, "b": 4.183, "c": 8.088, "beta": 109.61}, "sites": [["Tl", "2a", 0, 0, 0], ["Pb", "4i", 0.1795, 0, 0.6994], ["Br", "2d", 0, 0.5, 0.5], ["Cl", "4i", 0.1885, 0, 0.3319], ["Cl", "4i", 0.3488, 0, 0.0496]], "relaxed_in": "r²SCAN+rVV10", "starting_structure": "a calculated one from the Alexandria database"}, "values": {"refractive_index_at_long_wavelengths": 2.25, "electronic_permittivity": 5.05, "refractive_index_at_589_nm": 2.37, "refractive_index_at_589_nm_by_polarisation": {"at 16° from c": 2.28, "along b": 2.41, "at 36° from a": 2.42}, "birefringence_at_long_wavelengths": 0.102, "birefringence_at_589_nm": 0.139, "abbe_number": 13, "onset_of_direct_absorption_at_1_per_μm_eV": 3.31, "onset_above_band_gap_eV": 0.2, "onset_of_direct_absorption_at_10_per_μm_eV": 3.7, "direct_absorption_at_589_nm_per_μm": 0, "efficiency_of_an_ideal_solar_cell_0.5_μm_thick_by_direct_absorption_percent": 2.3}, "ground_state": {"method": "r²SCAN+rVV10", "program": "dft", "energy_above_hull_meV_per_atom": 45, "magnetic_order": "none"}, "notes_on_the_results": {"notes": ["Every transition is moved up by 0.47 eV, which without the coupling would make the least direct gap 3.70 eV, as in HSE06. The coupling narrows r²SCAN's least direct gap by 0.57 eV, to 2.66 eV, which the shift makes 3.13 eV. It narrows r²SCAN's band gap by 0.57 eV, and the same change turns the 3.69 eV in HSE06 into 3.12 eV.", "Some polarisation reaches 1 per μm at 3.20 eV, and at 3.43 eV all of them do, a spread of 0.23 eV. The first polarisation lies at 5° from a and the last along c, 73° apart.", "Up to 10 eV, the mean ε₂, smoothed by 0.1 eV, has peaks of 6.2 at 5.0 eV and 6.3 at 6.0 eV.", "Sunlight (AM1.5G) offers 1.3 mA/cm² above the band gap of 3.12 eV, of which a film 500 nm thick on a mirror, with no reflection at its front, absorbs 0.9. With only the radiative loss of a perfect absorber with that gap, a film's efficiency would be 2.3%.", "Without the coupling, by the same functional and shift, absorption would reach 1 per μm at 3.96 eV, which is 0.27 eV above its band gap of 3.69 eV; the spread between polarisations would be 0.38 eV; the index at 589 nm would be 2.28; the Abbe number would be 17.1; a film's efficiency would be 0.2%.", "The remaining notes are on the crystal's structure and ground state.", "The crystal's relaxation moved far from the starting structure."]}, "run_times": {"this_property": ["r²SCAN single point, 2 runs (8 atoms): 8 s (48 k-points) and 17 s (200 k-points) on 4 vCPUs (Intel Xeon).", "r²SCAN single point with band energies, 3 runs (8 atoms, 48 k-points): from 8 s (bands at 10 k-points) to 23 s (bands at 98 k-points) on 4 vCPUs (Intel Xeon), summing to 46 s.", "HSE06 single point with band energies (8 atoms, 30 k-points, bands at 7 k-points): 14 s on 16 vCPUs (Intel Xeon).", "r²SCAN+SOC single point with band energies (8 atoms, 48 k-points, with a search for the band edges over many further k-points): 6 s on 16 vCPUs (AMD EPYC).", "r²SCAN+SOC single point with independent-particle optics (8 atoms, 80 k-points, 2,160-point k-mesh for the optics, 158 bands): 10 min on 16 vCPUs (Intel Xeon).", "r²SCAN single point with independent-particle optics (8 atoms, 80 k-points, 2,160-point k-mesh for the optics, 79 bands): 81 s on 16 vCPUs (Intel Xeon).", "r²SCAN single point with independent-particle optics (8 atoms, 80 k-points, 79 bands, k·p interpolation between the k-points): 47 s on 4 vCPUs (Intel Xeon).", "Together these used 3.2 vCPU-hours."]}}